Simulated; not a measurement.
{"formula": "As2SeS2", "space_group": "R-3m", "property": "electric field gradients and quadrupole couplings", "method": {"name": "r²SCAN+rVV10", "program": "dft", "known_error": "In our tests on 74 crystals, 83 quadrupole couplings of various elements lay typically 10% from the measured ones, and within 25% four times in five, though small ones can be far off."}, "notes": ["The gradients are for atoms at rest. Vzz is the tensor's principal value of largest size. A coupling is the size of eQVzz/h, for the isotope's tabulated quadrupole moment Q (Stone, IAEA, INDC(NDS)-0833, 2021)."], "caution": "The crystal's structure or ground state is in some doubt; see the notes after the results.", "values": {"sites": {"As": {"Vzz_1e21_V_per_m2": -0.043, "asymmetry": 0.0, "Vzz_axis": "along c", "isotope": "75As", "quadrupole_coupling_size_MHz": 0.322, "highest_NQR_line_MHz": 0.161}, "Se": {"Vzz_1e21_V_per_m2": 13.2, "asymmetry": 0.0}, "S": {"Vzz_1e21_V_per_m2": -4.79, "asymmetry": 0.0, "isotope": "33S", "quadrupole_coupling_size_MHz": 8.05, "highest_NQR_line_MHz": 4.02}}}, "structure": {"cell": {"a": 3.665, "c": 27.463}, "sites": [["As", "6c", 0, 0, 0.3988], ["Se", "3a", 0, 0, 0], ["S", "6c", 0, 0, 0.2194]], "relaxed_in": "r²SCAN+rVV10", "starting_structure": "a calculated one from the Alexandria database"}, "ground_state": {"method": "r²SCAN+rVV10", "program": "dft", "energy_above_hull_meV_per_atom": 119, "magnetic_order": "none"}, "notes_on_the_results": {"notes": ["By Löwdin's projections, As's p orbital along the axis of Vzz holds 0.88 electrons, and the two across it 0.88 each on average. These counts move charge from anions to cations, so they compare only between sites with like neighbours, and to about 0.03 electron. In our tests an imbalance of under 0.2 electron followed the gradient poorly.", "The remaining notes are on the crystal's structure and ground state.", "The crystal lies 119 meV per atom above another structure of this formula, one from our own calculations in space group P2_1/c.", "At its size, the gap in r²SCAN+rVV10 is typically 20 to 40% too narrow, by our tests, and can be under half the real one."]}, "run_times": {"this_property": ["r²SCAN+rVV10 single point with electric field gradients (5 atoms, 432 k-points): 8 s on 4 vCPUs (AMD EPYC).", "r²SCAN+rVV10 single point (5 atoms, 432 k-points): 10 s on 4 vCPUs (AMD EPYC).", "Together these used 72 vCPU-seconds."]}}